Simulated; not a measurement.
{"material": "amorphous Sm₀.₆Y₀.₄O₁.₅ on GaN", "family": "amorphous insulators on GaN and silicon carbide", "design": {"channel": "GaN", "host": "Sm", "guest": "Y", "share": 0.4, "nitrogen": 0}, "what": "one periodic stack of amorphous Sm₀.₆Y₀.₄O₁.₅ and GaN(0001), with two interfaces", "formula": "Ga120Sm24Y16H18N120O69", "method": "Quenched from the melt with the learned potential PET-MAD, and partly relaxed in r²SCAN (our DFT code) with the channel's inner planes held. The barriers use this stack's line-up, HSE06 edges for the channel, and dielectric-dependent PBE0 edges for the vibrating glass. The channel is two mirrored halves, whose backs are capped with hydrogen and face each other across a gap.", "check_against_measurements": {"summary": "Barriers for holes were compared with 18 photoemission values from three groups, mostly of simple oxides on GaN. A change of insulator within one group's values was 0.63 eV off, against 1.03 eV for predicting no change, but among the metal oxides alone it was hardly better than predicting no change. Barriers for electrons failed the same check (1.6 eV off, no better than no change), and oxynitrides, the interface's own dipole and the other properties are unchecked.", "properties": {"barrier for holes": {"bar": "missed, with an error in a change of 0.63 eV, where 0.5 was allowed and predicting no change gives 1.03", "least_change_taken_as_resolved": "0.65 eV"}}, "failed": {"barrier for electrons": "an error in a change of 1.63 eV, against a bar of 0.50 and 1.60 for predicting no change"}}, "caveats": ["The learned potential treated Sm as Y. DFT has Sm with its 4f shell in the core, so the edges leave out any 4f levels.", "The hybrid's gaps of these glasses can miss those of real films by about 2 eV either way. Silica's is 9.9 eV against a measured 8.9 (Afanas'ev and Stesmans, 2000), and MgO's barriers on GaN are 2.3 eV for holes and 0.1 for electrons, against a measured 1.2 and 2.8 (Supardan and colleagues, 2019)."], "caution": "Some of these results are doubtful; see the notes after them.", "quench_ps": 13.8, "barriers_ev": {"electrons": 1.316, "holes": 0.686}, "r2scan_gap_at_one_k_point_ev": 2.2, "largest_force_left_ev_angstrom": 0.304, "structure_from_learned_potential": {"lattice_angstrom": [[9.567, 5.524, 0.0], [-9.567, 5.524, 0.0], [0.0, 0.0, 45.618]], "sites_fractional": [["Ga", 0.0057, 0.5055, 0.6178], ["Ga", 0.1695, 0.8362, 0.616], ["Ga", 0.9956, 0.9974, 0.6163], ["Ga", 0.1674, 0.3344, 0.6163], ["Ga", 0.3345, 0.6666, 0.6144], ["Ga", 0.3334, 0.1631, 0.6152], ["Ga", 0.5019, 0.4956, 0.6051], ["Ga", 0.6572, 0.8175, 0.6166], ["Ga", 0.5091, 0.9939, 0.6151], ["Ga", 0.6694, 0.3284, 0.6159], ["Ga", 0.8346, 0.6598, 0.618], ["Ga", 0.8317, 0.1622, 0.6149], ["N", 0.1682, 0.6683, 0.6012], ["N", 0.3397, 0.9993, 0.6016], ["N", 0.1655, 0.1653, 0.602], ["N", 0.334, 0.4972, 0.6004], ["N", 0.5007, 0.8268, 0.5997], ["N", 0.5014, 0.3281, 0.6003], ["N", 0.6713, 0.6615, 0.6004], ["N", 0.8261, 0.9906, 0.602], ["N", 0.6688, 0.1649, 0.6002], ["N", 0.8356, 0.4965, 0.6021], ["N", 0.9984, 0.8308, 0.6022], ["N", 0.0011, 0.3341, 0.6023], ["Ga", 0.166, 0.6668, 0.5586], ["Ga", 0.3342, 0.9991, 0.5587], ["Ga", 0.1661, 0.1663, 0.5588], ["Ga", 0.331, 0.4996, 0.557], ["Ga", 0.5005, 0.833, 0.5578], ["Ga", 0.5004, 0.3299, 0.557], ["Ga", 0.6705, 0.6693, 0.5573], ["Ga", 0.8324, 0.9988, 0.5589], ["Ga", 0.667, 0.1663, 0.5581], ["Ga", 0.8342, 0.4999, 0.5591], ["Ga", 0.9999, 0.833, 0.5591], ["Ga", 0.9997, 0.3339, 0.559], ["N", 0.0, 0.5, 0.5441], ["N", 0.1667, 0.8333, 0.5441], ["N", 0.0, 0.0, 0.5441], ["N", 0.1667, 0.3333, 0.5441], ["N", 0.3333, 0.6667, 0.5441], ["N", 0.3333, 0.1667, 0.5441], ["N", 0.5, 0.5, 0.5441], ["N", 0.6667, 0.8333, 0.5441], ["N", 0.5, 0.0, 0.5441], ["N", 0.6667, 0.3333, 0.5441], ["N", 0.8333, 0.6667, 0.5441], ["N", 0.8333, 0.1667, 0.5441], ["Ga", 0.0, 0.5, 0.5012], ["Ga", 0.1667, 0.8333, 0.5012], ["Ga", 0.0, 0.0, 0.5012], ["Ga", 0.1667, 0.3333, 0.5012], ["Ga", 0.3333, 0.6667, 0.5012], ["Ga", 0.3333, 0.1667, 0.5012], ["Ga", 0.5, 0.5, 0.5012], ["Ga", 0.6667, 0.8333, 0.5012], ["Ga", 0.5, 0.0, 0.5012], ["Ga", 0.6667, 0.3333, 0.5012], ["Ga", 0.8333, 0.6667, 0.5012], ["Ga", 0.8333, 0.1667, 0.5012], ["N", 0.1667, 0.6667, 0.4872], ["N", 0.3333, 1.0, 0.4872], ["N", 0.1667, 0.1667, 0.4872], ["N", 0.3333, 0.5, 0.4872], ["N", 0.5, 0.8333, 0.4872], ["N", 0.5, 0.3333, 0.4872], ["N", 0.6667, 0.6667, 0.4872], ["N", 0.8333, 1.0, 0.4872], ["N", 0.6667, 0.1667, 0.4872], ["N", 0.8333, 0.5, 0.4872], ["N", 0.0, 0.8333, 0.4872], ["N", 1.0, 0.3333, 0.4872], ["Ga", 0.1667, 0.6667, 0.4443], ["Ga", 0.3333, 1.0, 0.4443], ["Ga", 0.1667, 0.1667, 0.4443], ["Ga", 0.3333, 0.5, 0.4443], ["Ga", 0.5, 0.8333, 0.4443], ["Ga", 0.5, 0.3333, 0.4443], ["Ga", 0.6667, 0.6667, 0.4443], ["Ga", 0.8333, 1.0, 0.4443], ["Ga", 0.6667, 0.1667, 0.4443], ["Ga", 0.8333, 0.5, 0.4443], ["Ga", 0.0, 0.8333, 0.4443], ["Ga", 1.0, 0.3333, 0.4443], ["N", 0.0, 0.5, 0.4302], ["N", 0.1667, 0.8333, 0.4302], ["N", 0.0, 0.0, 0.4302], ["N", 0.1667, 0.3333, 0.4302], ["N", 0.3333, 0.6667, 0.4302], ["N", 0.3333, 0.1667, 0.4302], ["N", 0.5, 0.5, 0.4302], ["N", 0.6667, 0.8333, 0.4302], ["N", 0.5, 0.0, 0.4302], ["N", 0.6667, 0.3333, 0.4302], ["N", 0.8333, 0.6667, 0.4302], ["N", 0.8333, 0.1667, 0.4302], ["Ga", 0.0, 0.5, 0.3873], ["Ga", 0.1667, 0.8333, 0.3873], ["Ga", 0.0, 0.0, 0.3873], ["Ga", 0.1667, 0.3333, 0.3873], ["Ga", 0.3333, 0.6667, 0.3873], ["Ga", 0.3333, 0.1667, 0.3873], ["Ga", 0.5, 0.5, 0.3873], ["Ga", 0.6667, 0.8333, 0.3873], ["Ga", 0.5, 0.0, 0.3873], ["Ga", 0.6667, 0.3333, 0.3873], ["Ga", 0.8333, 0.6667, 0.3873], ["Ga", 0.8333, 0.1667, 0.3873], ["N", 0.1667, 0.6667, 0.3733], ["N", 0.3333, 1.0, 0.3733], ["N", 0.1667, 0.1667, 0.3733], ["N", 0.3333, 0.5, 0.3733], ["N", 0.5, 0.8333, 0.3733], ["N", 0.5, 0.3333, 0.3733], ["N", 0.6667, 0.6667, 0.3733], ["N", 0.8333, 1.0, 0.3733], ["N", 0.6667, 0.1667, 0.3733], ["N", 0.8333, 0.5, 0.3733], ["N", 0.0, 0.8333, 0.3733], ["N", 1.0, 0.3333, 0.3733], ["H", 0.3333, 1.0, 0.3509], ["H", 0.1667, 0.1667, 0.3509], ["H", 0.3333, 0.5, 0.3509], ["H", 0.5, 0.8333, 0.3509], ["H", 0.6667, 0.6667, 0.3509], ["H", 0.6667, 0.1667, 0.3509], ["H", 0.8333, 0.5, 0.3509], ["H", 0.0, 0.8333, 0.3509], ["H", 1.0, 0.3333, 0.3509], ["Ga", 0.0025, 0.4969, 0.0019], ["Ga", 0.163, 0.8291, 0.0118], ["Ga", 0.0132, 0.0051, 0.999], ["Ga", 0.1642, 0.3382, 0.9969], ["Ga", 0.3475, 0.6824, 0.0001], ["Ga", 0.3393, 0.1795, 0.0002], ["Ga", 0.4909, 0.4978, 0.9984], ["Ga", 0.6749, 0.8332, 0.0002], ["Ga", 0.5047, 0.0096, 0.9997], ["Ga", 0.6707, 0.3438, 0.9983], ["Ga", 0.8323, 0.6674, 0.9991], ["Ga", 0.829, 0.1626, 1.0], ["N", 0.1719, 0.6666, 0.0153], ["N", 0.3312, 0.002, 0.0134], ["N", 0.1715, 0.1759, 0.0135], ["N", 0.3291, 0.5055, 0.0133], ["N", 0.5131, 0.847, 0.0145], ["N", 0.5041, 0.3396, 0.0145], ["N", 0.6636, 0.6613, 0.0137], ["N", 0.8426, 0.0004, 0.0136], ["N", 0.6672, 0.1752, 0.014], ["N", 0.8388, 0.5055, 0.0139], ["N", 0.997, 0.8325, 0.0154], ["N", 0.9974, 0.3281, 0.0144], ["Ga", 0.1675, 0.6633, 0.0586], ["Ga", 0.3366, 0.0037, 0.0579], ["Ga", 0.1671, 0.1686, 0.0563], ["Ga", 0.3325, 0.4997, 0.0561], ["Ga", 0.5023, 0.8353, 0.057], ["Ga", 0.5016, 0.3352, 0.0568], ["Ga", 0.6654, 0.6652, 0.0565], ["Ga", 0.8344, 0.0002, 0.0564], ["Ga", 0.6676, 0.1688, 0.0566], ["Ga", 0.8333, 0.5003, 0.0566], ["Ga", 0.9958, 0.8332, 0.0584], ["Ga", 0.0001, 0.3314, 0.0568], ["N", 0.0, 0.5, 0.071], ["N", 0.1667, 0.8333, 0.071], ["N", 0.0, 0.0, 0.071], ["N", 0.1667, 0.3333, 0.071], ["N", 0.3333, 0.6667, 0.071], ["N", 0.3333, 0.1667, 0.071], ["N", 0.5, 0.5, 0.071], ["N", 0.6667, 0.8333, 0.071], ["N", 0.5, 0.0, 0.071], ["N", 0.6667, 0.3333, 0.071], ["N", 0.8333, 0.6667, 0.071], ["N", 0.8333, 0.1667, 0.071], ["Ga", 0.0, 0.5, 0.1139], ["Ga", 0.1667, 0.8333, 0.1139], ["Ga", 0.0, 0.0, 0.1139], ["Ga", 0.1667, 0.3333, 0.1139], ["Ga", 0.3333, 0.6667, 0.1139], ["Ga", 0.3333, 0.1667, 0.1139], ["Ga", 0.5, 0.5, 0.1139], ["Ga", 0.6667, 0.8333, 0.1139], ["Ga", 0.5, 0.0, 0.1139], ["Ga", 0.6667, 0.3333, 0.1139], ["Ga", 0.8333, 0.6667, 0.1139], ["Ga", 0.8333, 0.1667, 0.1139], ["N", 0.1667, 0.6667, 0.1279], ["N", 0.3333, 1.0, 0.1279], ["N", 0.1667, 0.1667, 0.1279], ["N", 0.3333, 0.5, 0.1279], ["N", 0.5, 0.8333, 0.1279], ["N", 0.5, 0.3333, 0.1279], ["N", 0.6667, 0.6667, 0.1279], ["N", 0.8333, 1.0, 0.1279], ["N", 0.6667, 0.1667, 0.1279], ["N", 0.8333, 0.5, 0.1279], ["N", 0.0, 0.8333, 0.1279], ["N", 1.0, 0.3333, 0.1279], ["Ga", 0.1667, 0.6667, 0.1708], ["Ga", 0.3333, 1.0, 0.1708], ["Ga", 0.1667, 0.1667, 0.1708], ["Ga", 0.3333, 0.5, 0.1708], ["Ga", 0.5, 0.8333, 0.1708], ["Ga", 0.5, 0.3333, 0.1708], ["Ga", 0.6667, 0.6667, 0.1708], ["Ga", 0.8333, 1.0, 0.1708], ["Ga", 0.6667, 0.1667, 0.1708], ["Ga", 0.8333, 0.5, 0.1708], ["Ga", 0.0, 0.8333, 0.1708], ["Ga", 1.0, 0.3333, 0.1708], ["N", 0.0, 0.5, 0.1848], ["N", 0.1667, 0.8333, 0.1848], ["N", 0.0, 0.0, 0.1848], ["N", 0.1667, 0.3333, 0.1848], ["N", 0.3333, 0.6667, 0.1848], ["N", 0.3333, 0.1667, 0.1848], ["N", 0.5, 0.5, 0.1848], ["N", 0.6667, 0.8333, 0.1848], ["N", 0.5, 0.0, 0.1848], ["N", 0.6667, 0.3333, 0.1848], ["N", 0.8333, 0.6667, 0.1848], ["N", 0.8333, 0.1667, 0.1848], ["Ga", 0.0, 0.5, 0.2277], ["Ga", 0.1667, 0.8333, 0.2277], ["Ga", 0.0, 0.0, 0.2277], ["Ga", 0.1667, 0.3333, 0.2277], ["Ga", 0.3333, 0.6667, 0.2277], ["Ga", 0.3333, 0.1667, 0.2277], ["Ga", 0.5, 0.5, 0.2277], ["Ga", 0.6667, 0.8333, 0.2277], ["Ga", 0.5, 0.0, 0.2277], ["Ga", 0.6667, 0.3333, 0.2277], ["Ga", 0.8333, 0.6667, 0.2277], ["Ga", 0.8333, 0.1667, 0.2277], ["N", 0.1667, 0.6667, 0.2418], ["N", 0.3333, 1.0, 0.2418], ["N", 0.1667, 0.1667, 0.2418], ["N", 0.3333, 0.5, 0.2418], ["N", 0.5, 0.8333, 0.2418], ["N", 0.5, 0.3333, 0.2418], ["N", 0.6667, 0.6667, 0.2418], ["N", 0.8333, 1.0, 0.2418], ["N", 0.6667, 0.1667, 0.2418], ["N", 0.8333, 0.5, 0.2418], ["N", 0.0, 0.8333, 0.2418], ["N", 1.0, 0.3333, 0.2418], ["H", 0.3333, 1.0, 0.2641], ["H", 0.1667, 0.1667, 0.2641], ["H", 0.3333, 0.5, 0.2641], ["H", 0.5, 0.8333, 0.2641], ["H", 0.6667, 0.6667, 0.2641], ["H", 0.6667, 0.1667, 0.2641], ["H", 0.8333, 0.5, 0.2641], ["H", 0.0, 0.8333, 0.2641], ["H", 1.0, 0.3333, 0.2641], ["Y", 0.6745, 0.1759, 0.7448], ["Sm", 0.953, 0.2954, 0.8024], ["O", 0.9919, 0.8895, 0.8916], ["O", 0.3179, 0.0556, 0.9082], ["O", 0.1048, 0.4833, 0.7731], ["O", 0.1743, 0.85, 0.6563], ["Sm", 0.4264, 0.5171, 0.8061], ["O", 0.3739, 0.9124, 0.7095], ["O", 0.8153, 0.0216, 0.9091], ["O", 0.345, 0.5366, 0.9003], ["Sm", 0.1721, 0.8637, 0.8785], ["O", 0.8329, 0.6433, 0.6582], ["O", 0.3401, 0.6569, 0.6538], ["Sm", 0.0287, 0.8601, 0.8042], ["O", 0.7994, 0.3266, 0.7804], ["Y", 0.2833, 0.2805, 0.9272], ["O", 0.6513, 0.3087, 0.6555], ["O", 0.068, 0.7208, 0.717], ["O", 0.297, 0.816, 0.7743], ["Sm", 0.7319, 0.9575, 0.6796], ["Y", 0.4312, 0.5542, 0.6801], ["O", 0.1386, 0.0149, 0.7117], ["Y", 0.5046, 0.3455, 0.8524], ["Y", 0.424, 0.0234, 0.8026], ["Sm", 0.7091, 0.6965, 0.7406], ["O", 0.0993, 0.2248, 0.8953], ["O", 0.5567, 0.711, 0.7718], ["Sm", 0.2366, 0.9334, 0.7406], ["O", 0.7351, 0.4534, 0.8441], ["O", 0.4888, 0.3549, 0.9038], ["O", 0.5743, 0.2579, 0.7135], ["O", 0.1548, 0.7528, 0.9234], ["O", 0.8406, 0.8715, 0.7116], ["Y", 0.1953, 0.4205, 0.8654], ["O", 0.7515, 0.525, 0.7484], ["O", 0.3427, 0.6302, 0.8359], ["O", 0.3126, 0.3488, 0.8408], ["O", 0.4463, 0.4733, 0.9591], ["Sm", 0.5167, 0.718, 0.8706], ["O", 0.8553, 0.8331, 0.7738], ["O", 0.3759, 0.7384, 0.9615], ["O", 0.592, 0.5948, 0.8436], ["O", 0.488, 0.0284, 0.959], ["Sm", 0.6266, 0.55, 0.9311], ["Sm", 0.7313, 0.4577, 0.6905], ["O", 0.5325, 0.3945, 0.796], ["Sm", 0.2292, 0.572, 0.9344], ["O", 0.9794, 0.6483, 0.7924], ["Sm", 0.1754, 0.6614, 0.8132], ["Sm", 0.4641, 0.3303, 0.7468], ["O", 0.732, 0.2329, 0.9025], ["O", 0.1822, 0.3564, 0.6569], ["O", 0.5456, 0.9871, 0.6542], ["Y", 0.9684, 0.5466, 0.7481], ["Y", 0.641, 0.0742, 0.8663], ["O", 0.6806, 0.3845, 0.9586], ["Sm", 0.7501, 0.4793, 0.7974], ["Sm", 0.9338, 0.2436, 0.9261], ["O", 0.0557, 0.4591, 0.8361], ["Sm", 0.4756, 0.1061, 0.6778], ["O", 0.7871, 0.5313, 0.9016], ["Sm", 0.2072, 0.4179, 0.7381], ["Sm", 0.9872, 0.8303, 0.6821], ["O", 0.8684, 0.2, 0.8495], ["Sm", 0.5978, 0.926, 0.9378], ["Y", 0.4666, 0.8255, 0.7459], ["O", 0.3436, 0.1734, 0.6553], ["O", 0.227, 0.8839, 0.8298], ["Y", 0.8776, 0.8813, 0.9319], ["O", 0.355, 0.182, 0.9602], ["O", 0.6029, 0.553, 0.7041], ["O", 0.6675, 0.9104, 0.846], ["O", 0.0277, 0.524, 0.6585], ["O", 0.0271, 0.4933, 0.9627], ["O", 0.7896, 0.1263, 0.9612], ["Sm", 0.2553, 0.9535, 0.9478], ["O", 0.8446, 0.6833, 0.9582], ["O", 0.8381, 0.1564, 0.6553], ["Y", 0.9424, 0.5821, 0.9333], ["O", 0.6882, 0.7242, 0.901], ["O", 0.3125, 0.3777, 0.7696], ["O", 0.5017, 0.8917, 0.8952], ["O", 0.8956, 0.882, 0.8353], ["Y", 0.9261, 0.042, 0.8677], ["Y", 0.9767, 0.3304, 0.6798], ["O", 0.4448, 0.1273, 0.761], ["O", 0.8691, 0.3773, 0.7153], ["O", 0.1481, 0.3348, 0.9556], ["O", 0.9072, 0.103, 0.7826], ["O", 0.1462, 0.0131, 0.7728], ["O", 0.6564, 0.9922, 0.7216], ["O", 0.9898, 0.0018, 0.6569], ["O", 0.0375, 0.4561, 0.9042], ["O", 0.0625, 0.9886, 0.9607], ["O", 0.592, 0.9942, 0.7827], ["Sm", 0.1833, 0.1837, 0.6813], ["O", 0.6295, 0.7646, 0.6558], ["Y", 0.8082, 0.6803, 0.8654], ["Y", 0.8896, 0.4295, 0.8685], ["Sm", 0.9886, 0.0328, 0.7455], ["O", 0.3374, 0.6253, 0.7151], ["O", 0.3353, 0.3561, 0.7093], ["O", 0.0405, 0.2259, 0.7153], ["Y", 0.5554, 0.2197, 0.9277], ["Sm", 0.728, 0.9056, 0.8002], ["Sm", 0.2293, 0.7204, 0.6824], ["O", 0.6853, 0.815, 0.9604], ["O", 0.5163, 0.1483, 0.843], ["O", 0.0084, 0.6672, 0.8606]]}, "structure_after_r2scan": {"lattice_angstrom": [[9.567, 5.524, 0.0], [-9.567, 5.524, 0.0], [0.0, 0.0, 45.618]], "sites_fractional": [["Ga", 0.0006, 0.5023, 0.617], ["Ga", 0.1686, 0.8371, 0.6158], ["Ga", 0.9932, 0.9968, 0.6154], ["Ga", 0.1646, 0.3343, 0.616], ["Ga", 0.3336, 0.6666, 0.6136], ["Ga", 0.3318, 0.165, 0.614], ["Ga", 0.5023, 0.4971, 0.6055], ["Ga", 0.6564, 0.8173, 0.6148], ["Ga", 0.5065, 0.9931, 0.6145], ["Ga", 0.6657, 0.3254, 0.6153], ["Ga", 0.8321, 0.6575, 0.6156], ["Ga", 0.8303, 0.1623, 0.6137], ["N", 0.1654, 0.6676, 0.6012], ["N", 0.3381, 1.0, 0.6013], ["N", 0.1628, 0.1655, 0.6015], ["N", 0.3332, 0.4964, 0.6003], ["N", 0.4986, 0.8267, 0.5989], ["N", 0.5005, 0.3293, 0.5998], ["N", 0.6705, 0.6616, 0.599], ["N", 0.8248, 0.991, 0.601], ["N", 0.6664, 0.1626, 0.5996], ["N", 0.8321, 0.4927, 0.6009], ["N", 0.9981, 0.8309, 0.6017], ["N", 0.9996, 0.3339, 0.6015], ["Ga", 0.1654, 0.6668, 0.5587], ["Ga", 0.3341, 0.9992, 0.5586], ["Ga", 0.1655, 0.1665, 0.5587], ["Ga", 0.331, 0.4994, 0.5572], ["Ga", 0.5002, 0.8332, 0.5574], ["Ga", 0.5005, 0.3306, 0.557], ["Ga", 0.6699, 0.6688, 0.5568], ["Ga", 0.8322, 0.9988, 0.5585], ["Ga", 0.6665, 0.166, 0.5578], ["Ga", 0.8336, 0.4989, 0.5587], ["Ga", 0.0, 0.8332, 0.5589], ["Ga", 0.9997, 0.3341, 0.5588], ["N", 0.0, 0.5, 0.5441], ["N", 0.1667, 0.8333, 0.5441], ["N", 0.0, 0.0, 0.5441], ["N", 0.1667, 0.3333, 0.5441], ["N", 0.3333, 0.6667, 0.5441], ["N", 0.3333, 0.1667, 0.5441], ["N", 0.5, 0.5, 0.5441], ["N", 0.6667, 0.8333, 0.5441], ["N", 0.5, 0.0, 0.5441], ["N", 0.6667, 0.3333, 0.5441], ["N", 0.8333, 0.6667, 0.5441], ["N", 0.8333, 0.1667, 0.5441], ["Ga", 0.0, 0.5, 0.5012], ["Ga", 0.1667, 0.8333, 0.5012], ["Ga", 0.0, 0.0, 0.5012], ["Ga", 0.1667, 0.3333, 0.5012], ["Ga", 0.3333, 0.6667, 0.5012], ["Ga", 0.3333, 0.1667, 0.5012], ["Ga", 0.5, 0.5, 0.5012], ["Ga", 0.6667, 0.8333, 0.5012], ["Ga", 0.5, 0.0, 0.5012], ["Ga", 0.6667, 0.3333, 0.5012], ["Ga", 0.8333, 0.6667, 0.5012], ["Ga", 0.8333, 0.1667, 0.5012], ["N", 0.1667, 0.6667, 0.4872], ["N", 0.3333, 1.0, 0.4872], ["N", 0.1667, 0.1667, 0.4872], ["N", 0.3333, 0.5, 0.4872], ["N", 0.5, 0.8333, 0.4872], ["N", 0.5, 0.3333, 0.4872], ["N", 0.6667, 0.6667, 0.4872], ["N", 0.8333, 1.0, 0.4872], ["N", 0.6667, 0.1667, 0.4872], ["N", 0.8333, 0.5, 0.4872], ["N", 0.0, 0.8333, 0.4872], ["N", 1.0, 0.3333, 0.4872], ["Ga", 0.1667, 0.6667, 0.4443], ["Ga", 0.3333, 1.0, 0.4443], ["Ga", 0.1667, 0.1667, 0.4443], ["Ga", 0.3333, 0.5, 0.4443], ["Ga", 0.5, 0.8333, 0.4443], ["Ga", 0.5, 0.3333, 0.4443], ["Ga", 0.6667, 0.6667, 0.4443], ["Ga", 0.8333, 1.0, 0.4443], ["Ga", 0.6667, 0.1667, 0.4443], ["Ga", 0.8333, 0.5, 0.4443], ["Ga", 0.0, 0.8333, 0.4443], ["Ga", 1.0, 0.3333, 0.4443], ["N", 0.0, 0.5, 0.4302], ["N", 0.1667, 0.8333, 0.4302], ["N", 0.0, 0.0, 0.4302], ["N", 0.1667, 0.3333, 0.4302], ["N", 0.3333, 0.6667, 0.4302], ["N", 0.3333, 0.1667, 0.4302], ["N", 0.5, 0.5, 0.4302], ["N", 0.6667, 0.8333, 0.4302], ["N", 0.5, 0.0, 0.4302], ["N", 0.6667, 0.3333, 0.4302], ["N", 0.8333, 0.6667, 0.4302], ["N", 0.8333, 0.1667, 0.4302], ["Ga", 0.0, 0.5, 0.3873], ["Ga", 0.1667, 0.8333, 0.3873], ["Ga", 0.0, 0.0, 0.3873], ["Ga", 0.1667, 0.3333, 0.3873], ["Ga", 0.3333, 0.6667, 0.3873], ["Ga", 0.3333, 0.1667, 0.3873], ["Ga", 0.5, 0.5, 0.3873], ["Ga", 0.6667, 0.8333, 0.3873], ["Ga", 0.5, 0.0, 0.3873], ["Ga", 0.6667, 0.3333, 0.3873], ["Ga", 0.8333, 0.6667, 0.3873], ["Ga", 0.8333, 0.1667, 0.3873], ["N", 0.1667, 0.6667, 0.3733], ["N", 0.3333, 1.0, 0.3733], ["N", 0.1667, 0.1667, 0.3733], ["N", 0.3333, 0.5, 0.3733], ["N", 0.5, 0.8333, 0.3733], ["N", 0.5, 0.3333, 0.3733], ["N", 0.6667, 0.6667, 0.3733], ["N", 0.8333, 1.0, 0.3733], ["N", 0.6667, 0.1667, 0.3733], ["N", 0.8333, 0.5, 0.3733], ["N", 0.0, 0.8333, 0.3733], ["N", 1.0, 0.3333, 0.3733], ["H", 0.3333, 1.0, 0.3509], ["H", 0.1667, 0.1667, 0.3509], ["H", 0.3333, 0.5, 0.3509], ["H", 0.5, 0.8333, 0.3509], ["H", 0.6667, 0.6667, 0.3509], ["H", 0.6667, 0.1667, 0.3509], ["H", 0.8333, 0.5, 0.3509], ["H", 0.0, 0.8333, 0.3509], ["H", 1.0, 0.3333, 0.3509], ["Ga", 0.9992, 0.4939, 0.0021], ["Ga", 0.1621, 0.8295, 0.0123], ["Ga", 0.0111, 0.006, 0.9994], ["Ga", 0.1629, 0.3373, 0.9973], ["Ga", 0.3456, 0.6836, 0.0009], ["Ga", 0.3373, 0.1801, 0.9999], ["Ga", 0.4875, 0.4975, 0.9991], ["Ga", 0.6738, 0.8314, 0.0001], ["Ga", 0.5037, 0.0111, 0.0006], ["Ga", 0.6697, 0.3444, 0.9988], ["Ga", 0.832, 0.6679, 0.9995], ["Ga", 0.8271, 0.161, 0.0012], ["N", 0.1685, 0.6654, 0.0155], ["N", 0.33, 0.003, 0.0141], ["N", 0.1705, 0.1758, 0.0139], ["N", 0.3267, 0.5064, 0.014], ["N", 0.5134, 0.8478, 0.0147], ["N", 0.5022, 0.3394, 0.0146], ["N", 0.6624, 0.6601, 0.014], ["N", 0.8404, 0.998, 0.0142], ["N", 0.6666, 0.1765, 0.0147], ["N", 0.8379, 0.5059, 0.0144], ["N", 0.9965, 0.8334, 0.0156], ["N", 0.9961, 0.3267, 0.0149], ["Ga", 0.167, 0.6629, 0.0585], ["Ga", 0.3366, 0.0042, 0.0578], ["Ga", 0.167, 0.1687, 0.0564], ["Ga", 0.332, 0.4996, 0.0564], ["Ga", 0.5028, 0.8357, 0.057], ["Ga", 0.5013, 0.3351, 0.0567], ["Ga", 0.6652, 0.665, 0.0565], ["Ga", 0.8341, 0.9996, 0.0566], ["Ga", 0.6674, 0.1691, 0.0568], ["Ga", 0.8331, 0.5004, 0.0567], ["Ga", 0.9954, 0.8333, 0.0583], ["Ga", 0.0001, 0.3313, 0.057], ["N", 0.0, 0.5, 0.071], ["N", 0.1667, 0.8333, 0.071], ["N", 0.0, 0.0, 0.071], ["N", 0.1667, 0.3333, 0.071], ["N", 0.3333, 0.6667, 0.071], ["N", 0.3333, 0.1667, 0.071], ["N", 0.5, 0.5, 0.071], ["N", 0.6667, 0.8333, 0.071], ["N", 0.5, 0.0, 0.071], ["N", 0.6667, 0.3333, 0.071], ["N", 0.8333, 0.6667, 0.071], ["N", 0.8333, 0.1667, 0.071], ["Ga", 0.0, 0.5, 0.1139], ["Ga", 0.1667, 0.8333, 0.1139], ["Ga", 0.0, 0.0, 0.1139], ["Ga", 0.1667, 0.3333, 0.1139], ["Ga", 0.3333, 0.6667, 0.1139], ["Ga", 0.3333, 0.1667, 0.1139], ["Ga", 0.5, 0.5, 0.1139], ["Ga", 0.6667, 0.8333, 0.1139], ["Ga", 0.5, 0.0, 0.1139], ["Ga", 0.6667, 0.3333, 0.1139], ["Ga", 0.8333, 0.6667, 0.1139], ["Ga", 0.8333, 0.1667, 0.1139], ["N", 0.1667, 0.6667, 0.1279], ["N", 0.3333, 1.0, 0.1279], ["N", 0.1667, 0.1667, 0.1279], ["N", 0.3333, 0.5, 0.1279], ["N", 0.5, 0.8333, 0.1279], ["N", 0.5, 0.3333, 0.1279], ["N", 0.6667, 0.6667, 0.1279], ["N", 0.8333, 1.0, 0.1279], ["N", 0.6667, 0.1667, 0.1279], ["N", 0.8333, 0.5, 0.1279], ["N", 0.0, 0.8333, 0.1279], ["N", 1.0, 0.3333, 0.1279], ["Ga", 0.1667, 0.6667, 0.1708], ["Ga", 0.3333, 1.0, 0.1708], ["Ga", 0.1667, 0.1667, 0.1708], ["Ga", 0.3333, 0.5, 0.1708], ["Ga", 0.5, 0.8333, 0.1708], ["Ga", 0.5, 0.3333, 0.1708], ["Ga", 0.6667, 0.6667, 0.1708], ["Ga", 0.8333, 1.0, 0.1708], ["Ga", 0.6667, 0.1667, 0.1708], ["Ga", 0.8333, 0.5, 0.1708], ["Ga", 0.0, 0.8333, 0.1708], ["Ga", 1.0, 0.3333, 0.1708], ["N", 0.0, 0.5, 0.1848], ["N", 0.1667, 0.8333, 0.1848], ["N", 0.0, 0.0, 0.1848], ["N", 0.1667, 0.3333, 0.1848], ["N", 0.3333, 0.6667, 0.1848], ["N", 0.3333, 0.1667, 0.1848], ["N", 0.5, 0.5, 0.1848], ["N", 0.6667, 0.8333, 0.1848], ["N", 0.5, 0.0, 0.1848], ["N", 0.6667, 0.3333, 0.1848], ["N", 0.8333, 0.6667, 0.1848], ["N", 0.8333, 0.1667, 0.1848], ["Ga", 0.0, 0.5, 0.2277], ["Ga", 0.1667, 0.8333, 0.2277], ["Ga", 0.0, 0.0, 0.2277], ["Ga", 0.1667, 0.3333, 0.2277], ["Ga", 0.3333, 0.6667, 0.2277], ["Ga", 0.3333, 0.1667, 0.2277], ["Ga", 0.5, 0.5, 0.2277], ["Ga", 0.6667, 0.8333, 0.2277], ["Ga", 0.5, 0.0, 0.2277], ["Ga", 0.6667, 0.3333, 0.2277], ["Ga", 0.8333, 0.6667, 0.2277], ["Ga", 0.8333, 0.1667, 0.2277], ["N", 0.1667, 0.6667, 0.2418], ["N", 0.3333, 1.0, 0.2418], ["N", 0.1667, 0.1667, 0.2418], ["N", 0.3333, 0.5, 0.2418], ["N", 0.5, 0.8333, 0.2418], ["N", 0.5, 0.3333, 0.2418], ["N", 0.6667, 0.6667, 0.2418], ["N", 0.8333, 1.0, 0.2418], ["N", 0.6667, 0.1667, 0.2418], ["N", 0.8333, 0.5, 0.2418], ["N", 0.0, 0.8333, 0.2418], ["N", 1.0, 0.3333, 0.2418], ["H", 0.3333, 1.0, 0.2641], ["H", 0.1667, 0.1667, 0.2641], ["H", 0.3333, 0.5, 0.2641], ["H", 0.5, 0.8333, 0.2641], ["H", 0.6667, 0.6667, 0.2641], ["H", 0.6667, 0.1667, 0.2641], ["H", 0.8333, 0.5, 0.2641], ["H", 0.0, 0.8333, 0.2641], ["H", 1.0, 0.3333, 0.2641], ["Y", 0.6588, 0.1751, 0.7444], ["Sm", 0.9118, 0.2757, 0.8034], ["O", 0.9858, 0.8793, 0.8928], ["O", 0.3177, 0.0511, 0.909], ["O", 0.0739, 0.4692, 0.7738], ["O", 0.1771, 0.8572, 0.6561], ["Sm", 0.4008, 0.5034, 0.8071], ["O", 0.3509, 0.8951, 0.7112], ["O", 0.8008, 0.0111, 0.9101], ["O", 0.3352, 0.5134, 0.9025], ["Sm", 0.1725, 0.8592, 0.8785], ["O", 0.8257, 0.6333, 0.6548], ["O", 0.3324, 0.6523, 0.6526], ["Sm", 0.0293, 0.8768, 0.8056], ["O", 0.7724, 0.3364, 0.7809], ["Y", 0.2767, 0.2846, 0.9262], ["O", 0.6385, 0.2936, 0.6542], ["O", 0.0338, 0.6924, 0.7164], ["O", 0.2963, 0.8032, 0.7764], ["Sm", 0.718, 0.9552, 0.6784], ["Y", 0.4204, 0.5473, 0.6786], ["O", 0.1295, 0.0047, 0.7118], ["Y", 0.4871, 0.3164, 0.8515], ["Y", 0.4231, 0.009, 0.8028], ["Sm", 0.679, 0.6858, 0.7379], ["O", 0.0855, 0.2148, 0.8964], ["O", 0.5283, 0.6927, 0.7715], ["Sm", 0.2005, 0.896, 0.7431], ["O", 0.7148, 0.4436, 0.8453], ["O", 0.483, 0.3515, 0.904], ["O", 0.5528, 0.2464, 0.7134], ["O", 0.1439, 0.7407, 0.9238], ["O", 0.829, 0.8725, 0.7113], ["Y", 0.1777, 0.4101, 0.8668], ["O", 0.7073, 0.504, 0.7481], ["O", 0.323, 0.6159, 0.8391], ["O", 0.3057, 0.3432, 0.8451], ["O", 0.434, 0.4751, 0.9606], ["Sm", 0.506, 0.708, 0.8712], ["O", 0.836, 0.8076, 0.7741], ["O", 0.3657, 0.7481, 0.9632], ["O", 0.6133, 0.6263, 0.8343], ["O", 0.4861, 0.0357, 0.9607], ["Sm", 0.62, 0.5509, 0.9324], ["Sm", 0.7199, 0.4487, 0.6891], ["O", 0.5031, 0.3641, 0.8003], ["Sm", 0.2243, 0.5698, 0.9355], ["O", 0.9757, 0.6623, 0.7886], ["Sm", 0.1508, 0.6496, 0.814], ["Sm", 0.4339, 0.2983, 0.7504], ["O", 0.713, 0.2191, 0.9057], ["O", 0.1711, 0.3572, 0.6564], ["O", 0.5326, 0.9778, 0.6536], ["Y", 0.9301, 0.5216, 0.7499], ["Y", 0.6231, 0.0644, 0.8697], ["O", 0.6795, 0.3873, 0.9594], ["Sm", 0.7288, 0.5178, 0.7992], ["Sm", 0.9256, 0.2401, 0.9273], ["O", 0.0381, 0.4408, 0.837], ["Sm", 0.446, 0.0862, 0.6783], ["O", 0.7844, 0.5266, 0.9016], ["Sm", 0.1972, 0.4237, 0.7384], ["Sm", 0.967, 0.82, 0.6816], ["O", 0.8478, 0.1974, 0.8541], ["Sm", 0.5887, 0.9226, 0.9388], ["Y", 0.4596, 0.8261, 0.7461], ["O", 0.3389, 0.182, 0.6535], ["O", 0.2233, 0.8844, 0.8292], ["Y", 0.8743, 0.8794, 0.932], ["O", 0.3485, 0.185, 0.9601], ["O", 0.606, 0.5658, 0.6964], ["O", 0.6642, 0.913, 0.8499], ["O", 0.0107, 0.5145, 0.6576], ["O", 0.0119, 0.4778, 0.963], ["O", 0.7828, 0.1132, 0.9634], ["Sm", 0.2455, 0.9447, 0.9493], ["O", 0.8478, 0.6859, 0.9588], ["O", 0.8325, 0.158, 0.6538], ["Y", 0.9317, 0.5727, 0.9342], ["O", 0.6853, 0.7206, 0.8999], ["O", 0.2806, 0.3566, 0.7712], ["O", 0.4753, 0.8726, 0.896], ["O", 0.8859, 0.8783, 0.8378], ["Y", 0.9047, 0.0361, 0.868], ["Y", 0.9631, 0.3243, 0.6799], ["O", 0.4322, 0.099, 0.761], ["O", 0.8468, 0.3569, 0.7158], ["O", 0.1428, 0.3304, 0.9567], ["O", 0.9005, 0.0821, 0.7888], ["O", 0.1461, 0.0283, 0.7721], ["O", 0.6433, 0.9939, 0.7215], ["O", 0.9788, 0.9992, 0.6555], ["O", 0.0296, 0.4552, 0.9035], ["O", 0.055, 0.9901, 0.961], ["O", 0.5951, 0.9912, 0.7839], ["Sm", 0.1742, 0.1805, 0.6816], ["O", 0.6225, 0.7606, 0.6531], ["Y", 0.8056, 0.6784, 0.8657], ["Y", 0.8744, 0.4213, 0.8686], ["Sm", 0.9741, 0.0338, 0.7462], ["O", 0.3459, 0.6312, 0.7143], ["O", 0.3314, 0.3587, 0.7102], ["O", 0.0291, 0.2251, 0.7151], ["Y", 0.5432, 0.2195, 0.9293], ["Sm", 0.7056, 0.8725, 0.8032], ["Sm", 0.212, 0.7058, 0.6823], ["O", 0.6758, 0.8011, 0.9605], ["O", 0.4973, 0.1268, 0.8451], ["O", 0.9981, 0.6601, 0.8564]]}, "definitions": "The barrier for holes is the channel's valence edge less the insulator's, and that for electrons is the insulator's conduction edge less the channel's. By our own rule, the glass's valence edge passes over one filled level for every 20 anions, which in oxides usually puts it 0.2 to 0.7 eV under the highest, and with nitrogen can put it further. Its conduction edge passes over up to as many empty levels that are spread over fewer than ten atoms.", "notes_on_the_results": {"known_limit": "Against 12 measured cases on GaN and SiC, ten of this method's conduction edges were within about 0.8 eV, as often high as low. MgO's was about 3 eV too low, and that of an oxide of Al and Ti 1.5 eV too high. So a change in the barrier for electrons between insulators was no better than predicting none. Where our DFT code holds a lanthanide's 4f shell in the core, it uses pslibrary's PAW files with an added f projector. That projector was set by agreement with VASP, so a repeat in VASP isn't wholly independent. "}, "run_times": ["r²SCAN and HSE06 on the channel's crystal in our DFT code (4 atoms): 11 s on 16 vCPUs (Intel Xeon).", "melt, quench and vibrations of the glass with PET-MAD, 6 runs (100 atoms): 1,349 to 2,291 s each on 4 vCPUs (AMD EPYC).", "r²SCAN relaxation of the glass in our DFT code, 6 runs (100 atoms): 119 to 836 s each on 16 vCPUs (AMD EPYC, Intel Xeon).", "levels of the glass in our DFT code, once with HSE06 and twice with dielectric-dependent PBE0, 6 runs (100 atoms): 245 to 994 s each on 16 vCPUs (AMD EPYC, Intel Xeon).", "melt and quench of the insulator on the channel with PET-MAD, 10 runs (277 atoms): 1,003 to 1,555 s each on 16 vCPUs (AMD EPYC).", "r²SCAN relaxation of the stack in our DFT code, 10 runs (367 atoms): 505 to 1,179 s each on 16 vCPUs (AMD EPYC, Intel Xeon)."]}